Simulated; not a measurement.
{"formula": "ZrO2", "space_group": "C2/m", "property": "Bader charges", "method": {"name": "r²SCAN, with Bader's analysis of the density", "program": "our DFT code", "known_error": "In our tests on over 100 crystals, our DFT code's and VASP's mean charges of an element differed by 0.01 e in the median, and by about 0.3 e at most, in perchlorates, where our DFT code's match a calculation with all the electrons."}, "notes": ["Sites are numbered by element in the order of the structure's list, and are given only where an element's atoms differ by 0.05 e or more.", "A Bader charge is not an oxidation state: in a salt it's usually smaller, and in an alloy it also counts how the atoms share the space.", "Our own script averages the atoms' charges, and gives any maximum of the density on a bond between two like atoms of a non-metal or metalloid to those atoms.", "The remaining notes are on the crystal's structure and ground state.", "The gap in r²SCAN is typically 20 to 30% too narrow, by our tests."], "values": {"mean_charges_e": {"Zr": 2.67, "O": -1.34}, "charges_of_unlike_sites_e": {"O1": -1.35, "O2": -1.27, "O3": -1.38, "O4": -1.34}, "mean_basin_volumes_Å3": {"Zr": 10.7, "O": 16.5}}, "structure": {"cell": {"a": 13.262, "b": 3.986, "c": 7.058, "beta": 107.15}, "sites": [["Zr", "4i", 0.101, 0, 0.2117], ["Zr", "4i", 0.1925, 0, 0.7875], ["O", "4i", 0.0589, 0, 0.8781], ["O", "4i", 0.1295, 0, 0.5044], ["O", "4i", 0.2604, 0, 0.146], ["O", "4i", 0.3559, 0, 0.7902]], "relaxed_in": "r²SCAN", "starting_structure": "a calculated one from the Alexandria database"}, "ground_state": {"method": "r²SCAN", "program": "our DFT code", "energy_above_hull_meV_per_atom": 91, "magnetic_order": "none"}, "notes_on_the_results": {"notes": ["The remaining notes are on the crystal's structure and ground state.", "The crystal lies 91 meV per atom above another structure of this formula, a measured one (COD 2300296) in space group P2_1/c."]}, "run_times": {"this_property": ["Our DFT code, r²SCAN single point with Bader charges (12 atoms, 225 k-points): 25 s on 4 vCPUs (Intel Xeon)."]}}